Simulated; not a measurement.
{"formula": "V2O5", "space_group": "Pnma", "property": "vacancy", "of": {"defect": "O vacancy", "site": ["O", "4c", 0.2882, 0.25, 0.8826], "charge": 0}, "method": {"name": "r²SCAN+rVV10 supercell, relaxed in a fixed cell", "program": "dft", "known_error": "In 25 pure metals the vacancy's energy was 0.3 eV from the measured one on average and up to 1.1 eV off, and O's in twelve oxides 0.8 eV and up to 1.9; no alloy or metallic compound was checked, and of magnetic compounds only two oxides, whose O vacancies were 0.3 and 0.9 eV too high."}, "notes": ["Those differ slightly, which adds to the error of any difference between the runs, and can by itself fail a check.", "It is in a supercell of 84 atoms that repeats every 10.5 Å.", "In the compound the chemical potential of O is at most its element's, and wherever it is lower, the vacancy costs less by as much.", "Only the neutral defect was calculated, though in a crystal with a gap a charged one may cost less.", "An element's sites are numbered in the order in which the structure lists them.", "The remaining notes are on the crystal's structure and ground state.", "In our tests on thirteen oxides of pentavalent V, the gap in r²SCAN was from 13% narrower than the measured one to 30% wider, and more often wider."], "caution": "The crystal's structure or ground state is in some doubt; see the notes after the results.", "structure": {"cell": {"a": 9.897, "b": 3.555, "c": 9.849}, "sites": [["V", "4c", 0.0703, 0.25, 0.1064], ["V", "4c", 0.374, 0.25, 0.0168], ["O", "4c", 0.0711, 0.25, 0.5372], ["O", "4c", 0.2441, 0.25, 0.1437], ["O", "4c", 0.2882, 0.25, 0.8826], ["O", "4c", 0.4359, 0.25, 0.544], ["O", "4c", 0.4955, 0.25, 0.2523]], "relaxed_in": "r²SCAN+rVV10", "starting_structure": "a calculated one from the Materials Project"}, "values": {"formation_energy_with_its_atom_put_in_its_element_eV": 2.08, "the_same_with_no_atom_moved_eV": 3.79, "element_as": "O₂ molecules", "change_of_net_moment_muB": 2.0}, "ground_state": {"method": "r²SCAN+rVV10", "program": "dft", "energy_above_hull_meV_per_atom": 26, "magnetic_order": "none"}, "notes_on_the_results": {"notes": ["Of the sites that DFT relaxed, the cheapest is O3.", "Relaxing moves the nearest atom, V, by 0.90 Å outwards. The distances that shorten by 0.4 Å or more, to under 3.6 Å, are 1 O–V from 2.61 to 1.71 Å, 1 V–V from 4.19 to 3.46 Å and 2 O–V from 3.91 to 3.50 Å.", "The largest moments of single atoms, up to 0.5 μB, are on 1 V at 1.6 Å, 1 V at 3.1 Å and 1 V at 5.8 Å from the empty site. No start put an electron on a chosen atom, so other placements may be lower. The crystal's gap in r²SCAN+rVV10 is 2.33 eV, and the vacancy leaves 2.0 electrons in it, about 2.0 eV above the valence band (from 1.9 to 2.4 eV in this cell). In so small a cell, the vacancy's energy can lie 0.5 eV from a lone one's.", "A learned potential (PET-OMat) gave DFT its first guesses, and found no other low minimum by pushing the atoms around this vacancy. From the undistorted crystal, DFT reached the same energy. Also relaxed: O5 from its first guess, 0.47 eV higher (its largest move is V's 0.98 Å, its shortest new contact is O–V at 1.66 Å and its highest filled level lies about 2.1 eV above the valence band); O5 from the undistorted crystal, 1.58 eV higher (its largest move is O's 0.27 Å and its highest filled level lies about 2.2 eV above the valence band). O1 and O2 don't count, since on relaxing a neighbour moves into the vacancy. A further site was relaxed only with that potential, which puts O4 higher, though it can misrank them.", "The remaining notes are on the crystal's structure and ground state.", "The crystal lies 26 meV per atom above another structure of this formula, one from our own calculations in space group P4/n.", "Another structure of this formula, a measured one (COD 2020756) in space group Pmmn, lies 13 meV per atom below the crystal."]}, "run_times": {"this_property": ["The learned potential PET-OMat, relaxations of a supercell with a vacancy (83 atoms, 5 defect positions): 6.3 min on 16 vCPUs (AMD EPYC).", "r²SCAN+rVV10 relaxation in a fixed cell, 4 runs (83 atoms, 8 k-points): from 62 s (7 steps) to 78 s (8 steps) on 16 vCPUs (AMD EPYC), summing to 4.7 min.", "r²SCAN+rVV10 single point, 23 runs (83 atoms, spin-polarised): from 30 s (8 k-points) to 2.8 min (3×3×3 k-mesh) on 16 vCPUs (AMD EPYC), summing to 23 min.", "r²SCAN+rVV10 relaxation in a fixed cell, 19 runs (8 k-points): from 35 s (84 atoms, 6 steps) to 5.5 min (83 atoms, spin-polarised, 16 steps) on 16 vCPUs (AMD EPYC), summing to 38 min.", "r²SCAN+rVV10 single point (28 atoms, 24 k-points): 15 s on 4 vCPUs (AMD EPYC).", "r²SCAN+rVV10 single point (28 atoms, 81 k-points): 12 s on 16 vCPUs (AMD EPYC).", "r²SCAN+rVV10 single point, 12 runs (83 atoms, 8 k-points, spin-polarised): 3.2 to 4.1 min each on 16 vCPUs (AMD EPYC), summing to 43 min.", "Together these used 31 vCPU-hours.", "Its runs, timed or not, include those on the perfect crystal, but not any shared ones behind its element's energy."]}}